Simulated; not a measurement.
{"formula": "La2SeS", "space_group": "R-3m", "property": "relaxed structure and formation energy", "method": {"name": "r²SCAN+rVV10", "program": "dft", "known_error": "On compounds with a large volume per atom in our tests, it missed measured formation enthalpies by 0.06 eV per atom and volumes by 1.7% on average. Its competing phases and elements may have used one too. Put on one zero, their energies agreed within 0.13 meV per atom in nine of ten, but about one magnetic run in fifty ended in another state."}, "notes": ["A learned potential took the relaxation's first steps, and DFT finished it. No distortion of lower symmetry was looked for, except any that an order of spins or orbitals brings, so the crystal may be unstable against one.", "The hull is built from a list of measured and predicted phases of these elements, in the same method. Most of those were relaxed by a learned potential and then loosely by DFT, which in a few left the potential's cell as it was.", "The states at the Fermi level are averaged over about 0.1 eV.", "The formation energy is relative to double hcp La, trigonal Se and orthorhombic S₈.", "Our list of phases has no other structure of this formula, so none was compared."], "structure": {"cell": {"a": 4.212, "c": 20.83}, "sites": [["La", "6c", 0, 0, 0.2437], ["Se", "3a", 0, 0, 0], ["S", "3b", 0, 0, 0.5]], "relaxed_in": "r²SCAN+rVV10", "before_relaxation": {"source": "a calculated one from the Alexandria database", "space_group": "R-3m", "cell": {"a": 4.23, "c": 20.834}, "sites": [["La", "6c", 0, 0, 0.244], ["Se", "3a", 0, 0, 0], ["S", "3b", 0, 0, 0.5]]}}, "values": {"formation_energy_eV_per_atom": -2.372, "energy_above_hull_meV_per_atom": 0, "cohesive_energy_eV_per_atom": 5.93, "band_gap_eV": 0.0, "states_at_fermi_level_per_eV_per_atom": 0.49, "unenhanced_sommerfeld_coefficient_mJ_per_K2_per_mol_of_atoms": 1.14, "density_g_per_cm3": 6.05, "volume_Å3_per_atom": 26.67, "magnetic_order": "none", "dimensions_of_bonding": 3, "is_polar": false, "nearest_neighbours_Å": {"La–S": 2.91, "La–Se": 3.07}, "neighbours": {"La": "3 S at 2.91 Å, 3 Se at 3.07 Å and 3 La at 4.03 Å [LaS₃Se₃ octahedron]", "Se": "6 La at 3.07 Å", "S": "6 La at 2.91 Å"}, "lowest_mixture_of_other_formulas": [{"formula": "LaS", "space_group": "Fm-3m", "share_of_atoms": 0.5, "formation_energy_eV_per_atom": -2.466, "structure_is_from": "the Materials Project"}, {"formula": "LaSe", "space_group": "Fm-3m", "share_of_atoms": 0.5, "formation_energy_eV_per_atom": -2.274, "structure_is_from": "the Materials Project"}], "energy_above_that_mixture_meV_per_atom": -2}, "notes_on_the_results": {"notes": ["Through its 3 Se and 3 S, La shares edges with 12 La, and corners with 6 La (La–S/Se–La 180°).", "The relaxed crystal is itself among the listed phases, one from Alexandria.", "No lower state came from starting with parallel spins."]}, "run_times": {"relaxation_and_ground_state": ["The learned potential PET-MAD, first guess at the structure, which DFT may not use (4 atoms): 13 s on 4 vCPUs (AMD EPYC).", "r²SCAN+rVV10 single point, 4 runs (4 atoms): from 7 s (108 k-points, spin-polarised) to 10 s (338 k-points, spin-polarised, light settings) on 4 vCPUs (AMD EPYC), summing to 32 s.", "r²SCAN+rVV10 relaxation (4 atoms, 392 k-points, 4 steps): 12 s on 4 vCPUs (AMD EPYC).", "r²SCAN+rVV10 relaxation (4 atoms, 2,048 k-points, 5 steps): 17 s on 16 vCPUs (AMD EPYC).", "r²SCAN+rVV10 single point with band energies (4 atoms, 500 k-points, bands at 213 k-points): 18 s on 4 vCPUs (AMD EPYC).", "Together these used 9.5 vCPU-minutes."]}}